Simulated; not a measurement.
{"material": "amorphous Ti₅₃Nb₄₇ oxide", "family": "optical oxide films and glasses", "design": {"base": "Ti", "second": "Nb", "second_percent": 47, "third": null, "third_percent": 0, "fourth": null, "fourth_percent": 0}, "nominal_atomic_percent": {"Nb": 14.53, "O": 69.09, "Ti": 16.38}, "method": "One cell of this glass, which learned potentials quenched from the melt and DFT then relaxed. One cell's values scatter about the glass's. Springs kept the hot anions from pairing. So fast a quench leaves more disorder than a real glass has, and the composition may really crystallise or unmix. VASP then calculated the cells in r²SCAN+rVV10 at one k-point, without spin. A cell counts as relaxed if no force is over 0.15 eV/Å. A learned potential proposes how the ions follow a strain or a field, and directions in which it slides are pinned. That can leave one cell's modulus a fifth too high. The moduli are Voigt's averages, an upper bound. Neighbours are counted within 1.32 times the cation's usual distance to its three nearest anions, and their means are over the cations. The mean bond length averages each kind of bond's median. The formation energy is from the elements' crystals and molecules, whose runs had their own cutoff and k-meshes, with no correction. The electrons' responses are plain r²SCAN's. The spectrum is of independent electrons on a finer mesh, with the empty bands raised by HSE06's shift. Tauc's line is fitted where α is 30,000 to 200,000 per cm, and no gap is given where it ends well below the cells' lowest transitions. The index is at 633 nm, from ε∞ in a finite field, with that spectrum's dispersion.", "check_against_measurements": {"summary": "Against measurements on dense films and bulk glasses of oxides and oxynitrides, this method's mean error, and its root-mean-square error in a change, were: density 1% low and 5% (45 cases); Young's modulus 18% low and 21% (29 cases); index 1% high and 3% (34 cases); dielectric constant κ 3% low and 37% (76 cases); Tauc gap 13% low and 23% (31 cases, and 1 with no value). Over amorphous materials of all sorts, they were 1% high and 2% for 50 bond lengths, and 1% high and 13% for 53 coordination numbers. No formation energy or thermal conductivity was compared.", "properties": {"density": {"bar": "met", "least_change_taken_as_resolved": "12%"}, "Young's modulus": {"bar": "missed, with an error in a change of 21% (23% among films), against a bar of 11% and 64% for predicting no change", "least_change_taken_as_resolved": "26%"}, "refractive index": {"bar": "missed, with an error in a change of 4.1% among films, against a bar of 3.5% and 19% for predicting no change", "least_change_taken_as_resolved": "7%"}, "dielectric constant κ": {"bar": "missed, with an error in a change of 37% (45% among films), against a bar of 15% and 90% for predicting no change", "least_change_taken_as_resolved": "57%"}, "Tauc gap": {"bar": "missed, with an error in a change of 23%, against a bar of 9% and 39% for predicting no change", "least_change_taken_as_resolved": "26%"}, "mean bond length": {"bar": "missed, with an error in a change of 2.7% among films, against a bar of 2% and 22% for predicting no change", "least_change_taken_as_resolved": "4%"}, "mean coordination number": {"bar": "missed, with an error in a change of 13% (15% among films), against a bar of 10% and 69% for predicting no change", "least_change_taken_as_resolved": "17%"}}}, "atoms_in_the_cell": {"Nb": 14, "O": 67, "Ti": 16}, "density_g_per_cm3": 4.172, "youngs_modulus_gpa": 80.202, "mean_coordination": 5.6, "mean_bond_length_angstrom": 1.946, "formation_energy_ev_per_atom": -3.075, "bulk_modulus_gpa": 73.095, "shear_modulus_gpa": 30.446, "failures": [], "structure_from_the_learned_potential": {"cubic_cell_side_angstrom": 10.765, "positions_angstrom": {"Nb": [[6.267, 8.783, 3.991], [9.847, 5.184, 1.386], [0.802, 0.92, 2.155], [7.797, 3.875, 9.992], [10.523, 1.798, 10.117], [9.02, 6.841, 4.128], [7.839, 1.796, 4.964], [1.388, 3.514, 7.291], [4.668, 1.2, 3.193], [0.062, 3.728, 4.412], [0.726, 6.73, 9.334], [6.453, 9.065, 0.18], [4.442, 4.869, 8.93], [4.617, 6.64, 6.274]], "O": [[0.158, 4.178, 2.453], [4.581, 1.387, 1.385], [7.034, 7.012, 3.471], [10.285, 3.898, 6.457], [4.091, 2.994, 10.035], [4.194, 6.692, 8.354], [4.161, 2.836, 3.976], [1.24, 1.666, 7.112], [6.449, 7.228, 6.626], [6.465, 2.563, 9.037], [6.068, 10.677, 7.848], [0.422, 1.996, 3.578], [8.032, 5.458, 0.49], [0.041, 5.665, 4.441], [6.387, 9.851, 5.618], [10.403, 8.412, 10.158], [6.484, 1.327, 3.626], [3.056, 10.408, 8.714], [6.956, 2.921, 0.73], [10.58, 7.944, 4.821], [2.493, 5.878, 3.357], [4.405, 5.124, 5.003], [0.723, 5.323, 8.018], [6.392, 0.297, 10.47], [8.936, 0.319, 4.666], [5.992, 4.934, 9.883], [3.196, 3.828, 7.541], [1.511, 1.862, 0.655], [1.083, 3.061, 9.323], [8.607, 10.477, 9.077], [4.555, 8.93, 10.466], [4.84, 7.746, 4.659], [4.368, 10.482, 4.43], [2.908, 3.838, 1.712], [9.853, 7.198, 2.138], [0.333, 9.855, 1.945], [5.893, 9.592, 2.402], [8.37, 8.703, 4.294], [8.426, 4.853, 8.428], [8.533, 5.274, 2.903], [8.607, 9.074, 6.934], [9.666, 3.753, 0.113], [5.368, 4.861, 7.188], [5.309, 5.058, 2.287], [9.984, 7.19, 8.15], [6.268, 7.347, 0.976], [8.887, 2.257, 9.236], [2.738, 10.266, 6.217], [7.98, 1.518, 6.82], [0.432, 6.0, 0.248], [6.513, 3.257, 5.422], [6.939, 8.456, 9.24], [0.611, 10.414, 4.643], [2.646, 6.88, 6.033], [4.59, 1.644, 6.434], [9.929, 1.188, 1.0], [2.24, 8.446, 3.741], [0.199, 9.653, 7.101], [9.005, 3.094, 4.384], [2.742, 5.173, 9.935], [8.241, 9.292, 0.984], [2.6, 0.535, 2.895], [1.718, 3.642, 5.328], [8.629, 6.086, 5.79], [2.041, 7.95, 9.101], [4.632, 8.783, 7.246], [0.341, 0.235, 9.238]], "Ti": [[1.62, 6.935, 4.543], [6.815, 5.935, 1.932], [4.684, 10.632, 6.397], [4.886, 3.461, 5.916], [1.612, 10.763, 7.682], [5.666, 1.934, 10.741], [3.769, 4.63, 3.14], [9.562, 5.488, 7.247], [2.357, 10.08, 4.361], [3.748, 8.686, 8.917], [6.791, 8.83, 7.366], [9.907, 8.746, 1.145], [9.858, 9.613, 5.357], [2.52, 3.495, 0.011], [9.761, 9.28, 8.499], [7.409, 1.014, 8.457]]}}, "structure_relaxed_by_dft": {"cubic_cell_side_angstrom": 10.77, "positions_angstrom": {"Nb": [[6.257, 8.788, 3.998], [9.849, 5.168, 1.376], [0.791, 0.911, 2.166], [7.795, 3.872, 9.982], [10.517, 1.783, 10.13], [9.017, 6.853, 4.127], [7.822, 1.822, 4.986], [1.395, 3.511, 7.298], [4.661, 1.202, 3.207], [0.058, 3.732, 4.416], [0.792, 6.717, 9.341], [6.46, 9.071, 0.2], [4.441, 4.871, 8.925], [4.616, 6.658, 6.284]], "O": [[0.172, 4.202, 2.466], [4.587, 1.396, 1.395], [7.043, 7.013, 3.487], [10.301, 3.873, 6.484], [4.074, 3.034, 10.055], [4.195, 6.707, 8.359], [4.151, 2.846, 3.982], [1.284, 1.654, 7.11], [6.454, 7.238, 6.598], [6.443, 2.571, 9.036], [6.058, 10.652, 7.863], [0.376, 1.993, 3.579], [8.038, 5.446, 0.482], [0.034, 5.671, 4.46], [6.393, 9.862, 5.628], [10.434, 8.398, 10.161], [6.477, 1.347, 3.642], [3.125, 10.435, 8.685], [6.95, 2.921, 0.73], [10.577, 7.957, 4.812], [2.485, 5.869, 3.373], [4.401, 5.138, 5.01], [0.754, 5.331, 7.99], [6.414, 0.308, 10.46], [8.933, 0.35, 4.72], [6.001, 4.941, 9.876], [3.219, 3.819, 7.54], [1.478, 1.889, 0.666], [1.067, 3.06, 9.311], [8.625, 10.467, 9.053], [4.556, 8.948, 10.493], [4.825, 7.764, 4.647], [4.378, 10.476, 4.425], [2.909, 3.855, 1.704], [9.872, 7.187, 2.144], [0.349, 9.84, 1.942], [5.904, 9.598, 2.395], [8.374, 8.727, 4.285], [8.45, 4.855, 8.443], [8.535, 5.274, 2.897], [8.621, 9.045, 6.932], [9.667, 3.722, 0.119], [5.369, 4.884, 7.198], [5.314, 5.048, 2.3], [10.039, 7.177, 8.152], [6.286, 7.346, 0.988], [8.865, 2.235, 9.254], [2.734, 10.253, 6.207], [7.932, 1.531, 6.844], [0.424, 5.992, 0.237], [6.494, 3.278, 5.437], [6.929, 8.459, 9.252], [0.606, 10.418, 4.618], [2.638, 6.88, 6.039], [4.581, 1.641, 6.414], [9.922, 1.144, 0.998], [2.233, 8.442, 3.737], [0.201, 9.668, 7.089], [8.999, 3.123, 4.41], [2.705, 5.208, 9.912], [8.262, 9.281, 0.964], [2.594, 0.544, 2.893], [1.721, 3.632, 5.328], [8.644, 6.095, 5.796], [2.052, 8.005, 9.083], [4.636, 8.769, 7.223], [0.363, 0.227, 9.24]], "Ti": [[1.61, 6.94, 4.549], [6.823, 5.926, 1.935], [4.684, 10.625, 6.402], [4.857, 3.472, 5.926], [1.636, 10.762, 7.694], [5.659, 1.939, 10.746], [3.765, 4.633, 3.15], [9.588, 5.493, 7.247], [2.35, 10.078, 4.357], [3.781, 8.694, 8.923], [6.805, 8.831, 7.372], [9.934, 8.729, 1.139], [9.847, 9.622, 5.36], [2.49, 3.525, 0.011], [9.789, 9.267, 8.496], [7.396, 1.001, 8.486]]}}, "run_times": ["melt and quench on the learned potential PET-MAD-S 1.6 (with VASP's single points, to correct its pressure), 6 runs (97 atoms): 6,714 to 12,232 s each on 4 vCPUs (AMD EPYC).", "r²SCAN+rVV10 relaxation in VASP, 6 runs (97 atoms): 316 to 1,479 s each on 16 vCPUs (AMD EPYC, Intel Xeon).", "r²SCAN response to a field in VASP, 4 runs (97 atoms): 2,113 to 3,486 s each on 16 vCPUs (AMD EPYC).", "r²SCAN+rVV10 force constants in VASP, 4 runs (97 atoms): 880 to 1,146 s each on 16 vCPUs (AMD EPYC, Intel Xeon).", "r²SCAN+rVV10 elastic constants in VASP, 6 runs (97 atoms): 1,060 to 1,784 s each on 16 vCPUs (AMD EPYC, Intel Xeon).", "HSE06 levels in VASP, 4 runs (97 atoms): 226 to 366 s each on 16 vCPUs (AMD EPYC).", "r²SCAN optical spectrum in VASP, 4 runs (97 atoms): 661 to 990 s each on 16 vCPUs (AMD EPYC)."]}